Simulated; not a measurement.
{"step": "Ti(N(CH3)2)2Cl2* + SiI3* → Ti(N(CH3)2)2Cl* + SiClI3*", "face": "C54-TiSi₂(111)", "about": "Part of a network of reactions for the thermal atomic layer deposition of TiSi2 on itself. The slab was cut from the crystal at rev-vdW-DF2's lattice (a = 4.805, b = 8.267, c = 8.541 Å), and is 6.9 Å thick, with its lowest 42% of atoms held and Si outermost. In rev-vdW-DF2 it had the lowest surface energy of 26 endings of 9 low-index faces that aren't polar, each in its smallest cell, at chemical potentials midway between those of the film's equilibria with its two neighbouring solids. In rev-vdW-DF2's tests of this slab with Cl, CO and an adatom, a finer k-mesh than the energies' moved an energy of adsorption by up to 0.01 eV (1.1%), a wider cell (where the site was the same) by 0.006 eV (0.5%), and more held layers by 0.04 eV (3.5%), where the percentages are of those energies' mean size. The film is taken to be this form of the crystal, though it may grow in another, or be amorphous.", "method": "Plane-wave PAW DFT in our DFT code. rev-vdW-DF2 made the structures and vibrations, from starts that learned potentials proposed, and r²SCAN+rVV10, optB88-vdW and RPBE are single points on those structures. optB88-vdW is close kin to rev-vdW-DF2, so their agreement shows little, and RPBE has no dispersion, so it binds large fragments too weakly. A star marks what is adsorbed. Each fragment is alone in its cell on a clean face, where a film that grows is crowded and rough. Energies are electronic, with no zero-point energy unless they say so. The slab is Ti32Si64, with its lowest 40 atoms held, in a cell of 1.82 nm² by 25 Å, with a dipole correction. Its k-mesh is 2×2 shifted for structures and 2×2 shifted for energies, which are extrapolated from a Gaussian smearing of 0.2 eV. Each energy had a search for lower electronic states. rev-vdW-DF2's also tested for a magnet, and the other methods have spin only where it found one. Wavenumbers are with the slab held still, so by the reduced mass the stretch of a bond to one of its atoms is too low, by up to about half where that atom is much the lighter. Reactants and products are each at their lowest found, and apart, from runs that aren't among those timed here. For a metal complex that any cycle doses, a whole silane, H2, O2, O3 and N2O, that is only among the forms in which it lands from the gas. Atoms count as bonded within 1.22 times the sum of their covalent radii plus 0.1 Å, and hollows of different stacking aren't told apart.", "search": "The learned potential PET-MAD began 18 scans and 40 guesses with the bonds half made, and refined the lowest, which it also tried at 24 other places. Another learned potential climbed from 32 copies of the lowest tops. DFT tried 2 of the lowest paths, and a lower one may exist. Moves between sites and conformers are taken to be faster than the step. One calculator jumped between all these structures, which is the likely cause of any warning on its trajectory's energy.", "known_errors": ["Against 15 barriers of small molecules on Ru, Rh, Ir and NiAl, derived from measurements (three are those of functionals that match molecular beams, one of them RPBE), the mean absolute error was 0.41 eV (46% of the mean size) in rev-vdW-DF2, 0.50 (55%) in r²SCAN+rVV10, 0.35 (39%) in optB88-vdW and 0.16 (18%) in RPBE. On average rev-vdW-DF2 put the 7 from the gas 0.56 eV (77%) too low, the 5 splittings on the surface 0.29 eV (31%) too low and the 3 recombinations 0.28 eV (22%) too high. In rev-vdW-DF2, 29 differences between them of over 0.2 eV (0.87 on average) were 58% off, and 86% had the right sign. So rev-vdW-DF2 missed our pass mark (0.2 eV and 25%, with differences under 50% off and 85% right in sign). RPBE met it. Trends between faces are barely tested. No measured case had a halogen, a precursor or a large ligand, or was on Mo or a silicide.", "In all 26 whole reactions that were checked against tabulated enthalpies (of metal halides, carbonyls and RuO₄), all four methods put the way from the gaseous precursor to the film too far uphill, by a mean 1.6 to 1.9 eV a molecule (47% to 57% of the mean size). Their spread doesn't show this error, and how it's shared among the steps is unknown.", "A random 162 steps were searched again on PET-MAD alone, about three times as hard and from another seed. In rev-vdW-DF2 its top was over 0.1 eV lower (about 14% of a typical barrier) in 24, and that much higher in 11. Only 10 of the lower ones were converged saddles that lead to the products, and those were at most 0.5 eV lower.", "As a test of the program alone, VASP made r²SCAN+rVV10 single points on the same structures for 1099 steps of smaller fragments without spin. Its barriers differed from our DFT code's by a mean 0.004 eV (0.6% of their mean size), and by at most 0.03."], "outcome": "The top is a saddle that was converged on DFT's forces, with a negative curvature along its mode. DFT relaxations from its two sides gave the structures before and after it. Those could stop at 0.05 eV/Å, so either may be a shelf and no true minimum.", "top_above_the_reactants_eV": {"rev-vdW-DF2": 1.71, "r²SCAN+rVV10": 1.73, "optB88-vdW": 1.72, "RPBE": 1.85, "range": "0.14 eV, 8% of their mean size (0.02 eV without RPBE)"}, "reaction_energy_eV": {"rev-vdW-DF2": 1.44, "r²SCAN+rVV10": 1.44, "optB88-vdW": 1.45, "RPBE": 1.01, "range": "0.44 eV, 33% of their mean size (0.01 eV without RPBE)", "signs": "agree"}, "rates": {"about": "By transition-state theory, at kT/h over the highest in free energy of the top and the two sides, with no tunnelling, diffusion or count of equivalent paths. Where two fragments meet, a constant is per site, and is to be multiplied by both coverages. The adsorbate's atoms vibrate harmonically on a rigid slab, with imaginary modes and those under 50 cm⁻¹ raised to that, which understates the entropy of what is loosely bound.", "°C": [200, 300, 400], "forward": {"rev-vdW-DF2_zero_point_change_to_the_top_eV": -0.05, "rev-vdW-DF2_prefactor_over_the_top_at_300_°C_per_s": "8.4e+12", "log10_rate_constant_per_s": {"rev-vdW-DF2": [-4.7, -1.6, 0.6], "r²SCAN+rVV10": [-5.0, -1.8, 0.4], "optB88-vdW": [-4.9, -1.7, 0.5], "RPBE": [-6.3, -2.9, -0.5], "range": [1.6, 1.3, 1.1], "range_without_RPBE": [0.3, 0.2, 0.2]}}, "backward": {"rev-vdW-DF2_zero_point_change_to_the_top_eV": -0.03, "rev-vdW-DF2_prefactor_over_the_top_at_300_°C_per_s": "2.2e+12", "log10_rate_constant_per_s": {"rev-vdW-DF2": [9.7, 10.2, 10.6], "r²SCAN+rVV10": [9.6, 10.1, 10.4], "optB88-vdW": [9.8, 10.2, 10.6], "RPBE": [3.6, 5.2, 6.3], "range": [6.2, 5.0, 4.3], "range_without_RPBE": [0.2, 0.1, 0.2]}}}, "in_rev-vdW-DF2": {"apart": {"Ti(N(CH3)2)2Cl2*": "Ti to 2 Si and 1 Ti; N to 1 Si (×2)", "SiI3*": "I to 1 Si; Si to 1 Si and 1 Ti", "Ti(N(CH3)2)2Cl*": "Ti to 3 Si and 2 Ti; N to 1 Si (×2)", "SiClI3*": "I to 1 Ti"}, "along_the_path": {"before": {"eV_against_the_top_on_the_structures_mesh": -0.75, "parting_Ti1–Cl21_Å": 2.23, "forming_Cl21–Si23_Å": 3.67, "bonded": "Ti to 3 Si and 1 Ti; N to 1 Si (×2); Si to 1 Si"}, "top": {"eV_against_the_top_on_the_structures_mesh": 0.0, "parting_Ti1–Cl21_Å": 3.49, "forming_Cl21–Si23_Å": 2.65, "bonded": "Ti to 3 Si and 2 Ti; N to 1 Si (×2); Cl to 1 Ti; Si to 1 Si; I to 1 Si and 1 Ti"}, "after": {"eV_against_the_top_on_the_structures_mesh": -1.07, "parting_Ti1–Cl21_Å": 6.52, "forming_Cl21–Si23_Å": 2.11, "bonded": "Ti to 3 Si and 2 Ti; N to 1 Si (×2); Si to 1 Si; I to 1 Si and 1 Ti; I to 1 Ti"}}, "at_the_top": {"bonds_to_the_slab_Å": {"Ti1–Si(s)": [2.6, 2.81, 2.87], "Ti1–Ti(s)": [3.13, 3.32], "N6–Si(s)": [1.85], "N15–Si(s)": [1.91], "Cl21–Ti(s)": [2.53], "Si23–Si(s)": [2.41], "I24–Si(s)": [3.02], "I24–Ti(s)": [3.03]}, "own_bonds_Å": {"Ti1–N6": 2.27, "C2–N6": 1.49, "N6–C7": 1.48, "Ti1–N15": 2.21, "C11–N15": 1.48, "N15–C16": 1.49, "Ti1–Cl20": 2.27, "Cl21–Si23": 2.65, "I22–Si23": 2.52, "Si23–I24": 2.71, "Si23–I25": 2.5}, "bader_charge_e": -1.38, "bader_charges_e": {"Ti1": 1.51, "C2": 0.29, "N6": -1.4, "C7": 0.29, "C11": 0.28, "N15": -1.35, "C16": 0.29, "Cl20": -0.59, "Cl21": -0.66, "I22": -0.4, "Si23": 0.92, "I24": -0.36, "I25": -0.43}, "work_function_eV": {"clean": 4.68, "with_it": 4.52}, "d_band_centre_of_the_bonded_atoms_when_clean_eV": 1.11, "moment_of_the_cell_μB": 0.31, "largest_move_of_a_slab_atom_Å": 0.29, "wavenumbers_cm-1": "7i 17 24 34 41 49 60 62 69 74 78 83 96 102 108 113 130 136 151 159 172 185 197 217 231 243 250 270 276 287 323 336 338 356 362 401 407 498 550 867 877 992 1006 1055 1072 1085 1093 1112 1126 1162 1199 1360 1381 1387 1406 1412 1420 1427 1431 1436 1437 1447 1449 2839 2908 2910 2934 2939 2966 2991 2993 3004 3019 3053 3062", "structure_Å": "Ti1 0.00 0.00 1.29; C2 0.50 -2.90 2.56; H3 0.72 -2.54 3.58; H4 1.41 -2.81 1.95; H5 0.19 -3.96 2.60; N6 -0.60 -2.08 1.98; C7 -1.77 -2.14 2.88; H8 -2.65 -1.70 2.40; H9 -1.56 -1.60 3.82; H10 -2.00 -3.19 3.13; C11 0.46 2.98 2.11; H12 1.20 2.92 1.28; H13 1.04 2.73 3.01; H14 0.08 4.01 2.18; N15 -0.64 2.01 1.93; C16 -1.45 2.05 3.18; H17 -0.78 2.33 4.01; H18 -1.90 1.08 3.41; H19 -2.26 2.80 3.11; Cl20 1.51 0.06 2.98; Cl21 -3.44 0.55 1.55; I22 -5.39 -1.49 3.95; Si23 -5.94 0.42 2.39; I24 -8.58 -0.14 2.10; I25 -5.91 2.59 3.64; Ti(s) -0.69 0.33 -1.74; Ti(s) 1.33 -1.93 -1.06; Si(s) 1.73 0.61 -0.56; Si(s) -1.31 2.29 0.16; Si(s) -0.87 -2.43 0.19; Ti(s) -3.56 1.29 -0.87; Si(s) -5.91 0.77 0.01; Ti(s) -8.15 -0.28 -0.90; Si(s) -10.48 -1.00 -0.09"}}, "notes": ["SiClI3* is taken as it lands from the gas, with no full bond from its Si to the slab. A form with one may be much lower, and may be the one in which it lands on another face.", "Whatever has over nine atoms other than H is in a wider cell than the rest. Each energy is taken against its own cell's clean slab.", "Past the top further bonds part, to give Ti(N(CH3)2)2Cl* + SiClI2* + I*, so the path doesn't end at the equation's products, and any backward rate follows only from detailed balance."], "run_times": ["a search for a fragment's poses with the learned potential PET-MAD (117 atoms): 1,720 s on 16 vCPUs (AMD EPYC).", "a search for a step's saddles with the learned potential PET-MAD (121 atoms): 3,152 s on 16 vCPUs (AMD EPYC).", "rev-vdW-DF2 search for a saddle and its ends in our DFT code, with the learned potential PET-MAD choosing the steps (121 atoms): 10,769 s on 16 vCPUs (AMD EPYC).", "rev-vdW-DF2 relaxation of a slab in our DFT code (96 atoms): 48 s on 16 vCPUs (AMD EPYC).", "rev-vdW-DF2 single point on a slab in our DFT code, with a search for lower electronic states, 3 runs (96 to 121 atoms): 31 to 380 s each on 16 vCPUs (AMD EPYC).", "r²SCAN+rVV10 single point on a slab in our DFT code, with a search for lower electronic states, 2 runs (96 to 121 atoms): 117 to 334 s each on 16 vCPUs (AMD EPYC).", "optB88-vdW single point on a slab in our DFT code, with a search for lower electronic states, 2 runs (96 to 121 atoms): 30 to 249 s each on 16 vCPUs (AMD EPYC).", "RPBE single point on a slab in our DFT code, with a search for lower electronic states, 2 runs (96 to 121 atoms): 22 to 171 s each on 16 vCPUs (AMD EPYC).", "searches for saddles and their ends with a learned potential, and not DFT (121 atoms): 36 s on one shared H100.", "rev-vdW-DF2 force constants of an adsorbate by finite differences in our DFT code, 5 runs (121 atoms): 1,276 to 1,739 s each on 16 vCPUs (AMD EPYC)."]}